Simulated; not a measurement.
{"formula": "Y2Co3IrP4", "space_group": "P-4m2", "property": "plasma frequency and Fermi velocity", "method": {"name": "r²SCAN", "program": "The DFT code and BoltzTraP2 26.3.1", "known_error": "In our tests on 28 metals, its plasma frequencies missed the measured ones by 13% in the median and were mostly too high, most of all in the magnets Fe and FeSn, at 1.7 and 2.6 times the measured."}, "notes": ["BoltzTraP2 interpolated the bands from 864 irreducible k-points. The sums over the Fermi surface are at 300 K, without spin–orbit coupling, averaged over magnetic domains. The plasma frequency is Drude's, unscreened. All electrons are taken to have one mean free path λ, which isn't calculated. Correlations that make electrons heavier are left out.", "These are the figures of the magnetic order that is given, and can change much with that order.", "The remaining notes are on the crystal's structure and ground state.", "r²SCAN puts the magnetic metals Cr, Fe and Co too low in energy beside many of their compounds, so one that has been made can seem unstable, most of all where that element is among its competing phases."], "caution": "The crystal's structure or ground state is in some doubt; see the notes after the results.", "structure": {"cell": {"a": 3.936, "c": 9.151}, "sites": [["Y", "2g", 0, 0.5, 0.2622], ["Co", "1a", 0, 0, 0], ["Co", "2g", 0, 0.5, 0.61], ["Ir", "1b", 0.5, 0.5, 0], ["P", "1c", 0.5, 0.5, 0.5], ["P", "1d", 0, 0, 0.5], ["P", "2g", 0, 0.5, 0.8537]], "relaxed_in": "r²SCAN", "starting_structure": "a calculated one from the Alexandria database"}, "values": {"plasma_frequency_eV": 3.62, "rms_fermi_velocity_1e5_m_per_s": 5.0, "resistivity_times_mean_free_path_1e-16_ohm_m2": 19.2, "lowest_plasma_frequency_eV": 2.87, "highest_plasma_frequency_eV": 3.94, "resistivity_times_mean_free_path_along_best_axis_1e-16_ohm_m2": 16.1, "resistivity_times_mean_free_path_along_worst_axis_1e-16_ohm_m2": 31.8}, "ground_state": {"method": "r²SCAN", "program": "dft", "energy_above_hull_meV_per_atom": 37, "magnetic_order": "antiferromagnetic"}, "notes_on_the_results": {"notes": ["The plasma frequency is 3.94 eV in the ab plane and 2.87 along c, with a root mean square of 3.62. On their own k-mesh, these sums have 0.28 states per eV and atom at the Fermi level.", "The resistivity times λ is 16.1 × 10⁻¹⁶ Ω m² in the ab plane and 31.8 along c, with a harmonic mean of 19.2.", "The remaining notes are on the crystal's structure and ground state.", "DFT often gives a metal weak moments that the real one lacks, so this one's may not be real."]}, "run_times": {"this_property": ["r²SCAN single point with band energies, 8 runs (20 atoms, 384 k-points, spin-polarised): from 80 s (bands at 60 k-points) to 3.4 min (bands at 320 k-points) on 16 vCPUs (AMD EPYC), summing to 22 min.", "BoltzTraP2, band interpolation and Boltzmann transport, 4 runs (20 atoms): from 3 s (16 bands, 60 irreducible k-points) to 8 s (18 bands, 864 irreducible k-points) on 4 vCPUs (AMD EPYC), summing to 20 s.", "Together these used 5.8 vCPU-hours."]}}